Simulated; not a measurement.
{"formula": "Ca2Cu3AuAl4", "space_group": "P-4m2", "property": "relaxed structure and formation energy", "method": {"name": "r²SCAN", "program": "dft", "known_error": "On alloys and other crystals with few anions or none in our tests, it missed measured formation enthalpies by 0.05 eV per atom and volumes by 1.5% on average. Its competing phases and elements may have used any of our builds. Put on one zero, their energies agreed within 0.13 meV per atom in nine of ten, but about one magnetic run in fifty ended in another state."}, "notes": ["A learned potential took the relaxation's first steps, and DFT finished it. No distortion of lower symmetry was looked for, except any that an order of spins or orbitals brings, so the crystal may be unstable against one.", "The values with spin–orbit coupling rest on a further run, with no atom moved. All the others leave it out.", "The hull is built from a list of measured and predicted phases of these elements, in the same method. Most of those were relaxed by a learned potential and then loosely by DFT, which in a few left the potential's cell as it was.", "In our tests the cohesive energies of 22 transition metals missed by 0.4 eV per atom on average, and a compound carries its elements' errors in proportion.", "The states at the Fermi level are averaged over about 0.1 eV.", "A label such as Cu1 counts that element's sites, in the structure's order.", "The formation energy is relative to fcc Ca, fcc Cu, fcc Au and fcc Al.", "Our list of phases has no other structure of this formula, so none was compared."], "values": {"formation_energy_eV_per_atom": -0.37, "energy_above_hull_meV_per_atom": 97, "cohesive_energy_eV_per_atom": 3.73, "band_gap_eV": 0.0, "states_at_fermi_level_per_eV_per_atom": 0.43, "unenhanced_sommerfeld_coefficient_mJ_per_K2_per_mol_of_atoms": 1.02, "density_g_per_cm3": 5.22, "volume_Å3_per_atom": 18.31, "magnetic_order": "none", "formation_energy_with_spin_orbit_eV_per_atom": -0.378, "band_gap_with_spin_orbit_eV": 0.0, "states_at_fermi_level_with_spin_orbit_per_eV_per_atom": 0.44, "dimensions_of_bonding": 3, "is_polar": false, "nearest_neighbours_Å": {"Cu–Al": 2.45, "Au–Al": 2.53, "Ca–Cu": 3.19}, "neighbours": {"Ca": "6 Cu (4 at 3.19 and 2 at 3.39 Å), 8 Al (4 at 3.21 and 4 at 3.31 Å) and 2 Au at 3.39 Å", "Cu1": "4 Al at 2.53 Å, 4 Au at 2.96 Å and 4 Ca at 3.39 Å [distorted cuboctahedron]", "Cu2": "5 Al (1 at 2.45 and 4 at 2.50 Å) and 4 Ca at 3.19 Å", "Au": "4 Al at 2.53 Å, 4 Cu at 2.96 Å and 4 Ca at 3.39 Å [distorted cuboctahedron]", "Al1 and Al2": "4 Cu at 2.50 Å, 4 Al at 2.96 Å and 4 Ca at 3.31 Å [distorted cuboctahedron]", "Al3": "3 Cu (1 at 2.45 and 2 at 2.53 Å), 2 Au at 2.53 Å and 4 Ca at 3.21 Å"}, "lowest_mixture_of_other_formulas": [{"formula": "CaCu6Al5", "space_group": "Fddd", "share_of_atoms": 0.494, "formation_energy_eV_per_atom": -0.342, "structure_is_by_analogy": true}, {"formula": "CaAuAl", "space_group": "Pnma", "share_of_atoms": 0.265, "formation_energy_eV_per_atom": -0.752, "structure_is_from": "the Materials Project"}, {"formula": "CaCuAl2", "space_group": "Cmcm", "share_of_atoms": 0.212, "formation_energy_eV_per_atom": -0.362, "structure_is_by_analogy": true}, {"formula": "Ca3Au2", "space_group": "R-3", "share_of_atoms": 0.029, "formation_energy_eV_per_atom": -0.747, "structure_is_by_analogy": true}], "energy_above_that_mixture_meV_per_atom": 97}, "structure": {"cell": {"a": 4.186, "c": 10.451}, "sites": [["Ca", "2g", 0, 0.5, 0.2547], ["Cu", "1a", 0, 0, 0], ["Cu", "2g", 0, 0.5, 0.6307], ["Au", "1b", 0.5, 0.5, 0], ["Al", "1c", 0.5, 0.5, 0.5], ["Al", "1d", 0, 0, 0.5], ["Al", "2g", 0, 0.5, 0.8647]], "relaxed_in": "r²SCAN", "before_relaxation": {"source": "a calculated one from the Alexandria database", "space_group": "P-4m2", "cell": {"a": 4.209, "c": 10.583}, "sites": [["Ca", "2g", 0, 0.5, 0.2543], ["Cu", "1a", 0, 0, 0], ["Cu", "2g", 0, 0.5, 0.6317], ["Au", "1b", 0.5, 0.5, 0], ["Al", "1c", 0.5, 0.5, 0.5], ["Al", "1d", 0, 0, 0.5], ["Al", "2g", 0, 0.5, 0.8646]]}}, "notes_on_the_results": {"notes": ["No lower state came from starting with parallel spins."]}, "run_times": {"relaxation_and_ground_state": ["The learned potential PET-MAD, first guess at the structure, which DFT may not use (10 atoms): 10 s on 4 vCPUs (AMD EPYC).", "r²SCAN single point, 5 runs (10 atoms): from 16 s (196 k-points, light settings) to 33 s (486 k-points) on 4 vCPUs (Intel Xeon), summing to 2.2 min.", "r²SCAN relaxation (10 atoms, 196 k-points, 10 steps): 87 s on 4 vCPUs (Intel Xeon).", "r²SCAN single point with band energies (10 atoms, 256 k-points, bands at 126 k-points): 21 s on 16 vCPUs (Intel Xeon).", "r²SCAN single point with density of states (10 atoms, 147 k-points, 1,176-point k-mesh for the density of states): 29 s on 4 vCPUs (Intel Xeon).", "r²SCAN+SOC single point with density of states (10 atoms, 147 k-points, 1,176-point k-mesh for the density of states): 41 s on 16 vCPUs (Intel Xeon).", "Together these used 34 vCPU-minutes."]}}